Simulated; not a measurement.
{"formula": "ThMo6S8", "space_group": "R-3", "property": "electric field gradients and quadrupole couplings", "method": {"name": "r²SCAN", "program": "dft", "known_error": "In our tests on 74 crystals, 83 quadrupole couplings of various elements lay typically 10% from the measured ones, and within 25% four times in five, though small ones can be far off."}, "notes": ["The gradients are for atoms at rest. Vzz is the tensor's principal value of largest size. A coupling is the size of eQVzz/h, for the isotope's tabulated quadrupole moment Q (Stone, IAEA, INDC(NDS)-0833, 2021). A site's number counts its element's sites in the structure's order.", "Spin–orbit coupling is left out, which can move the gradients at and beside Th. In our tests it moved some heavy elements' by next to nothing, and Bi's in Bi₂Se₃ by over half.", "We haven't compared a gradient at Th with measurement, so the known error doesn't cover it."], "caution": "Some of these results are doubtful; see the notes after them.", "values": {"sites": {"Th": {"Vzz_1e21_V_per_m2": -29.6, "asymmetry": 0.0, "isotope": "229Th", "quadrupole_coupling_size_MHz": 2226, "highest_NQR_line_MHz": 668}, "Mo": {"Vzz_1e21_V_per_m2": 3.14, "asymmetry": 0.98, "isotope": "95Mo", "quadrupole_coupling_size_MHz": 1.67, "highest_NQR_line_MHz": 0.444}, "S1": {"Vzz_1e21_V_per_m2": 1.98, "asymmetry": 0.0, "Vzz_axis": "along c", "isotope": "33S", "quadrupole_coupling_size_MHz": 3.32, "highest_NQR_line_MHz": 1.66}, "S2": {"Vzz_1e21_V_per_m2": -3.57, "asymmetry": 0.19, "Vzz_axis": "at 54° to its shortest bond (to Mo)", "isotope": "33S", "quadrupole_coupling_size_MHz": 5.99, "highest_NQR_line_MHz": 3.01}}}, "structure": {"cell": {"a": 9.124, "c": 11.459}, "sites": [["Th", "3a", 0, 0, 0], ["Mo", "18f", 0.0175, 0.1754, 0.4041], ["S", "6c", 0, 0, 0.2417], ["S", "18f", 0.0027, 0.6231, 0.7488]], "relaxed_in": "r²SCAN", "starting_structure": "a calculated one from the Open Quantum Materials Database"}, "ground_state": {"method": "r²SCAN", "program": "dft", "energy_above_hull_meV_per_atom": 0, "magnetic_order": "none"}, "notes_on_the_results": {"notes": ["By Löwdin's projections, S1's p orbital along the axis of Vzz holds 1.44 electrons, and the two across it 1.54 each on average; S2's p orbital along the axis of Vzz holds 1.58 electrons, and the two across it 1.49 each on average. These counts move charge from anions to cations, so they compare only between sites with like neighbours, and to about 0.03 electron. In our tests an imbalance of under 0.2 electron followed the gradient poorly.", "Where the asymmetry is near 1, Vzz's sign and axis say little.", "The remaining notes are on the crystal's structure and ground state.", "At its size, the gap in r²SCAN is typically 20 to 40% too narrow, by our tests, and can be under half the real one."]}, "run_times": {"this_property": ["r²SCAN single point with electric field gradients (15 atoms, 128 k-points): 18 s on 4 vCPUs (Intel Xeon).", "r²SCAN single point (15 atoms, 128 k-points): 41 s on 4 vCPUs (Intel Xeon).", "Together these used 3.9 vCPU-minutes."]}}